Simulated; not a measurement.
{"series": "Exchange of hydroxide, oxide or water for C₂H₄O₂, to give M(IV) with 1 × acetate, at a net charge of +2", "what_changes": "the element M", "about": "These values are gathered from the members' own records, and the series may have further members that aren't given here. A pair of members is compared in the methods that have both. The methods disagree on it if two put it in opposite orders, each by more than any stated margin, and it's otherwise too close to tell if one is within that margin. Signs are counted likewise. A percentage is null where the mean size is within the margin. Agreement between methods doesn't show that they're right.", "quantities": [{"quantity": "log₁₀ K of exchange, with 12 outer waters", "methods_and_checks": ["Single points in def2-TZVPD and SMD water, with any CCSD(T) in a local approximation (DLPNO) and near its basis limit, on B3LYP-D4's structures and vibrations of the lowest forms that a learned potential proposed, at 25 °C. Any CCSD(T) has ωB97M-V's outer waters. All methods share their arrangements, which scatter by about 6 kJ/mol a solute, so small differences between members may be chance. We found too few measured constants of this sort to check it. As a rough guide, this is the check of our binding constants. Against 553 binding constants that were measured, or follow from measured constants, ωB97M-V's values with 12 outer waters were 2.5 powers of ten off on average (50% of their mean size), with a mean error of +1.8.", {"for": ["Ti"], "about": "The local approximation can err more for a metal's oxo ions than for other species. On seven such reactions it was within 0.04 eV of canonical CCSD(T) for four, and off by 1.0, 2.2 and 2.3 powers of ten for the rest, the last being for HMnO₄'s pKa with no outer waters, which it puts at −2.0 against the canonical −4.3 (about 50% off)."}], "members": [{"member": "Ti", "note": "[TiO(H₂O)₅]²⁺ + C₂H₄O₂ ⇌ [TiO(C₂H₄O₂)(H₂O)₄]²⁺ + H₂O.", "ωB97M-V": -0.6, "PBE0-D3(BJ)": -0.8, "r²SCAN-D4": 0.1, "CCSD(T)": -1.3}, {"member": "Zr", "note": "[Zr(OH)₂(H₂O)₆]²⁺ + C₂H₄O₂ ⇌ [Zr(C₂H₃O₂)(OH)(H₂O)₅]²⁺ + 2 H₂O.", "ωB97M-V": 3.3, "PBE0-D3(BJ)": 4.6, "r²SCAN-D4": 3.2, "CCSD(T)": 3.5}, {"member": "Hf", "note": "[Hf(OH)₂(H₂O)₆]²⁺ + C₂H₄O₂ ⇌ [Hf(C₂H₃O₂)(OH)(H₂O)₄]²⁺ + 3 H₂O.", "ωB97M-V": 4.3, "PBE0-D3(BJ)": 6.3, "r²SCAN-D4": 4.2, "CCSD(T)": 5.9}], "agreement": {"margin": 0.5, "all methods": {"on_each_member's_sign": {"agree": 2, "disagree": 0, "too_close_to_tell": 1}, "on_each_pair's_order": {"agree": 3, "disagree": 0}}, "PBE0-D3(BJ) against ωB97M-V": {"on_each_member's_sign": {"agree": 3, "disagree": 0}, "on_each_pair's_order": {"agree": 3, "disagree": 0}, "mean_difference": 1.03, "mean_absolute_difference_as_percent_of_the_mean_size": 42.7, "mean_absolute_difference_in_changes_between_members_as_percent_of_their_mean_size": 44.9}, "r²SCAN-D4 against ωB97M-V": {"on_each_member's_sign": {"agree": 2, "disagree": 0, "too_close_to_tell": 1}, "on_each_pair's_order": {"agree": 3, "disagree": 0}, "mean_difference": 0.167, "mean_absolute_difference_as_percent_of_the_mean_size": 11.0, "mean_absolute_difference_in_changes_between_members_as_percent_of_their_mean_size": 16.3}, "CCSD(T) against ωB97M-V": {"on_each_member's_sign": {"agree": 3, "disagree": 0}, "on_each_pair's_order": {"agree": 3, "disagree": 0}, "mean_difference": 0.367, "mean_absolute_difference_as_percent_of_the_mean_size": 30.5, "mean_absolute_difference_in_changes_between_members_as_percent_of_their_mean_size": 46.9}}}, {"quantity": "log₁₀ K of exchange, with no outer waters", "methods_and_checks": ["Single points in def2-TZVPD and SMD water, with any CCSD(T) in a local approximation (DLPNO) and near its basis limit, on B3LYP-D4's structures and vibrations of the lowest forms that a learned potential proposed, at 25 °C. Each species' form was chosen by ωB97M-V, allowing for outer waters, and so needn't be its lowest without them, or in another method. We found too few measured constants of this sort to check it. As a rough guide, this is the check of our binding constants. Against 553 binding constants that were measured, or follow from measured constants, ωB97M-V's values with no outer waters were 9.3 powers of ten off on average (185% of their mean size), with a mean error of +9.3.", {"for": ["Ti"], "about": "The local approximation can err more for a metal's oxo ions than for other species. On seven such reactions it was within 0.04 eV of canonical CCSD(T) for four, and off by 1.0, 2.2 and 2.3 powers of ten for the rest, the last being for HMnO₄'s pKa with no outer waters, which it puts at −2.0 against the canonical −4.3 (about 50% off)."}], "members": [{"member": "Ti", "note": "[TiO(H₂O)₅]²⁺ + C₂H₄O₂ ⇌ [TiO(C₂H₄O₂)(H₂O)₄]²⁺ + H₂O.", "ωB97M-V": -2.8, "PBE0-D3(BJ)": -2.7, "r²SCAN-D4": -2.7, "LC-ωPBE-D3(BJ)": -2.8, "CCSD(T)": -3.5}, {"member": "Zr", "note": "[Zr(OH)₂(H₂O)₆]²⁺ + C₂H₄O₂ ⇌ [Zr(C₂H₃O₂)(OH)(H₂O)₅]²⁺ + 2 H₂O.", "ωB97M-V": 5.0, "PBE0-D3(BJ)": 5.1, "r²SCAN-D4": 4.5, "LC-ωPBE-D3(BJ)": 5.8, "CCSD(T)": 5.2}, {"member": "Hf", "note": "[Hf(OH)₂(H₂O)₆]²⁺ + C₂H₄O₂ ⇌ [Hf(C₂H₃O₂)(OH)(H₂O)₄]²⁺ + 3 H₂O.", "ωB97M-V": 6.3, "PBE0-D3(BJ)": 7.5, "r²SCAN-D4": 5.6, "LC-ωPBE-D3(BJ)": 8.3, "CCSD(T)": 7.9}], "agreement": {"margin": 0.5, "all methods": {"on_each_member's_sign": {"agree": 3, "disagree": 0}, "on_each_pair's_order": {"agree": 3, "disagree": 0}}, "PBE0-D3(BJ) against ωB97M-V": {"on_each_member's_sign": {"agree": 3, "disagree": 0}, "on_each_pair's_order": {"agree": 3, "disagree": 0}, "mean_difference": 0.467, "mean_absolute_difference_as_percent_of_the_mean_size": 9.9, "mean_absolute_difference_in_changes_between_members_as_percent_of_their_mean_size": 12.1}, "r²SCAN-D4 against ωB97M-V": {"on_each_member's_sign": {"agree": 3, "disagree": 0}, "on_each_pair's_order": {"agree": 3, "disagree": 0}, "mean_difference": -0.367, "mean_absolute_difference_as_percent_of_the_mean_size": 9.2, "mean_absolute_difference_in_changes_between_members_as_percent_of_their_mean_size": 8.8}, "LC-ωPBE-D3(BJ) against ωB97M-V": {"on_each_member's_sign": {"agree": 3, "disagree": 0}, "on_each_pair's_order": {"agree": 3, "disagree": 0}, "mean_difference": 0.933, "mean_absolute_difference_as_percent_of_the_mean_size": 19.9, "mean_absolute_difference_in_changes_between_members_as_percent_of_their_mean_size": 22.0}, "CCSD(T) against ωB97M-V": {"on_each_member's_sign": {"agree": 3, "disagree": 0}, "on_each_pair's_order": {"agree": 3, "disagree": 0}, "mean_difference": 0.367, "mean_absolute_difference_as_percent_of_the_mean_size": 17.7, "mean_absolute_difference_in_changes_between_members_as_percent_of_their_mean_size": 25.3}}}, {"quantity": "the product's shortest bond from the centre to that ligand, in Å", "methods_and_checks": ["B3LYP-D4 in C-PCM water, with no outer waters. Each species' form was chosen by ωB97M-V, allowing for outer waters, and so needn't be its lowest without them, or in another method."], "members": [{"member": "Ti", "note": "In [TiO(C₂H₄O₂)(H₂O)₄]²⁺.", "B3LYP-D4": 2.427}, {"member": "Zr", "note": "In [Zr(C₂H₃O₂)(OH)(H₂O)₅]²⁺.", "B3LYP-D4": 2.225}, {"member": "Hf", "note": "In [Hf(C₂H₃O₂)(OH)(H₂O)₄]²⁺.", "B3LYP-D4": 2.217}]}]}